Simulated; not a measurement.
{"formula": "LiInGeO4", "space_group": "Pnma", "property": "large polarons", "method": {"name": "r²SCAN, by Fröhlich's model and Feynman's solution of it, from the band masses, the Born charges and the vibrations at Γ", "program": "dft", "known_error": "In our tests on six simple semiconductors and halides, the electrons' coupling lay within 20% of the value that follows from measurements in five (listed by Devreese, arXiv:cond-mat/0004497) and was half of it in CuCl (whose measured phonon we took from memory), and holes, edges of d or f bands and compounds of Pb, Bi or Po weren't tested."}, "notes": ["Spin–orbit coupling is left out. Where an edge is made of the levels of In, other than s levels, it can change that carrier's mass severalfold, and the other values change with the mass.", "Masses are in electron masses, at the polar phonons' energy from each band edge, and α is the Fröhlich coupling. The model leaves out short-range forces, which can trap a carrier whatever its α.", "Here k is in the reciprocal vectors of the cell that is given.", "The remaining notes are on the crystal's structure and ground state.", "The gap in r²SCAN is typically 20 to 30% too narrow, by our tests."], "structure": {"cell": {"a": 10.738, "b": 6.088, "c": 4.999}, "sites": [["Li", "4a", 0, 0, 0], ["In", "4c", 0.2282, 0.25, 0.4912], ["Ge", "4c", 0.4135, 0.25, 0.9395], ["O", "4c", 0.0599, 0.25, 0.712], ["O", "4c", 0.4064, 0.25, 0.2847], ["O", "8d", 0.166, 0.5317, 0.2721]], "relaxed_in": "r²SCAN", "starting_structure": "a calculated one from the Materials Project"}, "values": {"electron_frohlich_coupling": 1.64, "electron_polaron_binding_meV": 110, "electron_polaron_mass_m_e": 0.47, "hole_frohlich_coupling": 4.91, "hole_polaron_binding_meV": 349, "hole_polaron_mass_m_e": null, "mean_longitudinal_polar_phonon_meV": 66}, "ground_state": {"method": "r²SCAN", "program": "dft", "energy_above_hull_meV_per_atom": 0, "magnetic_order": "none"}, "notes_on_the_results": {"notes": ["ε∞ is 3.44 and ε₀ is 10.0, and 1/ε∞ − 1/ε₀, as a mean over directions, is 0.190. The longitudinal polar modes that screen most lie between 37 and 104 meV.", "Electrons, at Γ: the conductivity mass is 0.35, and α uses ⟨√m⟩² = 0.34. Summed over the polar modes, α is 1.64, and with a mean phonon of 66 meV the length √(ħ/2mω) is 13.0 Å. The polaron is bound by 110 meV, and its mass is 0.47.", "Holes, at Γ: the conductivity mass is 2.4, and α uses ⟨√m⟩² = 3.2. Summed over the polar modes, α is 4.91, and with a mean phonon of 66 meV the length √(ħ/2mω) is 4.3 Å. The polaron is bound by 349 meV, and its mass is 19. With the band's anisotropy, the coupling adds to the polaron's mass, to first order, as α = 7.61 would in a round band. By direction and band, the masses run from about 0.79 to 25 or more, so one mass stands for them only roughly. The polaron's mass counts as no value, since at so strong a coupling it rises steeply with any error in α, and the carrier may trap itself. Another valley at the zone-boundary point k = (0, 0.5, 0.5), 0.15 eV further from the gap, is left out.", "Each band within 0.12 eV of an edge is calculated out to 0.4 Å⁻¹ from it, and interpolated smoothly between the calculated directions. The conductivity mass is from the carriers' mean squared speed in those bands, by Boltzmann's weights. Their kT is set to two fifths of the phonons' energy, so that a parabolic band's current would be carried at that energy.", "For the coupling and the range of masses, a band is taken as a parabola in each direction, which understates α and the polaron's mass where it flattens further out. Where it doesn't reach the phonons' energy, the parabola is fitted where it comes nearest to that, and is rough. In the coupling, a split-off band counts by its Boltzmann factor at 300 K, or is left out if it's over 0.04 eV away and flat in some direction. A polaron's mass is the conductivity mass times the factor that Feynman's whole solution gives for the ellipsoid that best fits its band."]}, "run_times": {"this_property": ["r²SCAN DFPT Γ-point phonons, permittivity and Born charges with their ground state (28 atoms, 36 k-points, further k-points of its own for the field's response): 67 s on 16 vCPUs (AMD EPYC).", "r²SCAN single point with band energies (28 atoms, 36 k-points, bands at 56 k-points): 13 s on 16 vCPUs (AMD EPYC).", "r²SCAN single point with band energies, 3 runs (28 atoms, 36 k-points): from 17 s (bands at 11 k-points) to 17 s (bands at 14 k-points) on 4 vCPUs (AMD EPYC), summing to 51 s.", "Together these used 25 vCPU-minutes."]}}